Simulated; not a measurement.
{"formula": "CuInZrSe3", "space_group": "Cmcm", "property": "band gap under pressure", "method": {"name": "r²SCAN, from cells of slightly less and more volume with the shape and atoms relaxed, at 0 K", "program": "dft", "known_error": "In our tests of r²SCAN on nine mostly stiff crystals without moments, the gap's dE/d ln V was on average 1.0 eV from the measured one and its dE/dP 7 meV per GPa, though a soft crystal's error per GPa can be many times that."}, "notes": ["The remaining notes are on the crystal's structure and ground state.", "r²SCAN puts Cu's and Ag's filled d levels too high, so such a compound's gap is typically 0.6 to 1.1 eV too narrow, and can close."], "structure": {"cell": {"a": 3.845, "b": 14.425, "c": 10.137}, "sites": [["Cu", "4c", 0, 0.4647, 0.25], ["In", "4c", 0, 0.749, 0.25], ["Zr", "4a", 0, 0, 0], ["Se", "4c", 0, 0.0691, 0.25], ["Se", "8f", 0, 0.3716, 0.0532]], "relaxed_in": "r²SCAN", "starting_structure": "a calculated one from the Alexandria database"}, "values": {"gap_slope_with_pressure_meV_per_GPa": -158, "gap_slope_with_log_volume_eV": 5.67, "least_direct_gap_slope_with_log_volume_eV": 5.67, "hydrostatic_bulk_modulus_GPa": 35.9}, "ground_state": {"method": "r²SCAN", "program": "dft", "energy_above_hull_meV_per_atom": 51, "band_gap_eV": 0.44, "magnetic_order": "none"}, "notes_on_the_results": {"notes": ["With 2% less and more volume (steps of 0.02 in ln V), and the shape and atoms relaxed, the pressure changes by +0.76 and −0.68 GPa, which is a bulk modulus of 35.9 GPa. Each 1% of volume changes a by 0.22%, b by 0.58% and c by 0.20%.", "The r²SCAN gap changes by −117 meV when squeezed and by +110 meV when stretched, so dE/d ln V is 5.67 eV and dE/dP is −158.1 meV per GPa.", "The gap stays direct, so the least direct gap has nearly the same slope."]}, "run_times": {"this_property": ["r²SCAN relaxation in a fixed cell, 6 runs (12 atoms, 144 k-points): from 9 s (1 step) to 19 s (4 steps) on 16 vCPUs (AMD EPYC), summing to 85 s.", "r²SCAN single point with band energies, 3 runs (12 atoms, 96 k-points): from 15 s (bands at 26 k-points) to 21 s (bands at 31 k-points) on 4 vCPUs (AMD EPYC), summing to 53 s.", "Together these used 26 vCPU-minutes."]}}